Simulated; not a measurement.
{"formula": "Ni3Sn4", "space_group": "C2/m", "property": "surface energy and work function", "of": {"face": "(0 1 0)", "termination": "Ni3Sn4, with Ni3Sn4 at 2.03 Å beneath it as cut"}, "method": {"name": "r²SCAN on a slab", "program": "dft", "known_error": "In our r²SCAN tests, work functions were 0.2 eV too low on average and up to 0.7 (37 faces of 16 crystals), and five elements' mean surface energies within 21% of measurement; compounds' are untested."}, "notes": ["The slab has no spin, so any moment that Ni would take up at the face is left out.", "The surface stress is rough: in our test on one face of a metal, it went from 0.8 to 1.9 N/m with the mesh and the thickness.", "The cut breaks 19.6 Ni–Sn (2.61 to 2.67 Å), 9.8 Sn–Sn (3.10 to 3.27 Å) and 3.3 Ni–Ni (2.64 Å) bonds per nm², for the two new faces together.", "The slab is bare and stoichiometric. A learned potential (PET-OMat) chose its cut and starting positions, from which r²SCAN relaxed it. A reconstruction may have been missed, and no other thickness was tried.", "The values leave out spin–orbit coupling.", "The remaining notes are on the crystal's structure and ground state.", "r²SCAN puts grey tin, the reference for Sn, about 0.1 eV per atom too far below white tin, the metal (against the real difference in Mehl et al., arXiv:2010.07168). So a metal's formation energy can be about 0.1 eV too high for each Sn atom, as our fit to measured intermetallics also finds, with a wide scatter. That changes its energy above the hull only where elemental Sn is a competing phase."], "structure": {"cell": {"a": 12.183, "b": 4.059, "c": 5.2, "beta": 105.06}, "sites": [["Ni", "2a", 0, 0, 0], ["Ni", "4i", 0.2154, 0, 0.3364], ["Sn", "4i", 0.1722, 0, 0.8128], ["Sn", "4i", 0.4274, 0, 0.6864]], "relaxed_in": "r²SCAN", "starting_structure": "a measured one from the Crystallography Open Database", "slab": {"atoms": 42, "thickness_A": 12.2, "surface_cell": {"a": 5.2, "b": 11.94, "gamma": 80.2}}}, "values": {"surface_energy_J_per_m2": 1.15, "work_function_eV": 4.56, "tensile_surface_stress_averaged_over_directions_N_per_m": 1.7, "outer_atoms_move_out_from_slab_middle_A": {"Ni": -0.15, "Sn": {"least": 0.03, "greatest": 0.14}}}, "ground_state": {"method": "r²SCAN", "program": "dft", "energy_above_hull_meV_per_atom": 7, "magnetic_order": "none"}, "run_times": {"this_property": ["The learned potential PET-OMat, first guess at the structure, which DFT may not use (7 atoms): 9 s on 4 vCPUs (AMD EPYC).", "The learned potential PET-OMat, screening and relaxations of candidate slabs, 3 runs (at most 112 atoms): from 28 s (1 face) to 3.0 min (16 faces) on 16 vCPUs, summing to 4.0 min.", "r²SCAN relaxation in a fixed cell, 5 runs (cell with vacuum): from 1.9 min (21 atoms, 63 k-points, 5 steps) to 27 min (42 atoms, 35 k-points, 5 steps) on 16 vCPUs, summing to 60 min.", "r²SCAN single point, 9 runs: from 28 s (7 atoms, 2,548 k-points) to 13 min (42 atoms, 77 k-points, cell with vacuum) on 16 vCPUs, summing to 25 min.", "Together these used 24 vCPU-hours.", "These runs were for 5 cuts of its faces together."]}}